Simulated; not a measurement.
{"formula": "Li5CuS3", "space_group": "C2/c", "property": "refractive index and optical absorption", "method": {"name": "r²SCAN by independent particles, moved to HSE06's gap, without excitons, local fields, phonons or spin–orbit coupling", "program": "dft", "known_error": "In our tests on 54 crystals with direct gaps over 1.2 eV, it missed the refractive index measured below the gap by 3% on average, while Abbe numbers were about a quarter too high, and absorption near the edge was often only half the measured."}, "notes": ["The onsets share the error of HSE06's gap. In our tests on 80 compounds of Cu or Ag, HSE06 missed the measured gap by 0.35 eV on average, and was usually too narrow.", "The remaining notes are on the crystal's structure and ground state.", "r²SCAN puts Cu's and Ag's filled d levels too high, so such a compound's gap is typically 0.6 to 1.1 eV too narrow, and can close."], "values": {"refractive_index_at_long_wavelengths": 2.09, "electronic_permittivity": 4.37, "refractive_index_at_589_nm": 2.17, "refractive_index_at_589_nm_by_polarisation": {"perpendicular to the bc plane": 2.14, "along b": 2.17, "along c": 2.2}, "birefringence_at_long_wavelengths": 0.039, "birefringence_at_589_nm": 0.061, "abbe_number": 19, "onset_of_direct_absorption_at_1_per_μm_eV": 3.52, "onset_above_band_gap_eV": 0.06, "onset_of_direct_absorption_at_10_per_μm_eV": 3.96, "direct_absorption_at_589_nm_per_μm": 0, "efficiency_of_an_ideal_solar_cell_0.5_μm_thick_by_direct_absorption_percent": 1.2}, "structure": {"cell": {"a": 12.591, "b": 5.635, "c": 7.971, "beta": 108.45}, "sites": [["Li", "4e", 0, 0.2476, 0.25], ["Li", "8f", 0.1647, 0.2503, 0.0801], ["Li", "8f", 0.1646, 0.25, 0.5846], ["Cu", "4e", 0, 0.7409, 0.25], ["S", "4a", 0, 0, 0], ["S", "8f", 0.1648, 0.497, 0.8324]], "relaxed_in": "r²SCAN", "starting_structure": "a calculated one from the Alexandria database"}, "ground_state": {"method": "r²SCAN", "program": "dft", "energy_above_hull_meV_per_atom": 15, "magnetic_order": "none"}, "notes_on_the_results": {"notes": ["Every transition is moved up by 0.89 eV, which makes the least direct gap 3.46 eV, as in HSE06. That is also its band gap.", "The transition across r²SCAN's least direct gap, at Γ, is allowed: its Kane energy 2|p|²/m is 1.82 eV, as a mean over polarisations. Another strong transition lies only 0.10 eV higher, and isn't counted.", "Some polarisation reaches 1 per μm at 3.47 eV, and at 3.61 eV all of them do, a spread of 0.13 eV. The first polarisation lies along c and the last perpendicular to the bc plane, 88° apart.", "Up to 10 eV, the mean ε₂, smoothed by 0.1 eV, has a peak of 8.9 at 7.4 eV."]}, "run_times": {"this_property": ["HSE06 single point with band energies (18 atoms, 36 k-points, bands at 3 k-points): 23 s on 16 vCPUs (AMD EPYC).", "r²SCAN single point with independent-particle optics (18 atoms, 72 k-points, 36-point k-mesh for the optics, 109 bands, k·p interpolation between the k-points): 79 s on 4 vCPUs (Intel Xeon).", "r²SCAN single point with independent-particle optics (18 atoms, 72 k-points, 1 k-point for the optics, 30 empty bands): 23 s on 4 vCPUs (Intel Xeon).", "Together these used 13 vCPU-minutes."]}}